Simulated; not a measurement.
{"formula": "YbAgSn", "space_group": "P-6m2", "property": "plasma frequency and Fermi velocity", "method": {"name": "r²SCAN", "program": "The DFT code and BoltzTraP2 26.3.1", "known_error": "In our tests on 28 metals, its plasma frequencies missed the measured ones by 13% in the median and were mostly too high, most of all in the magnets Fe and FeSn, at 1.7 and 2.6 times the measured."}, "notes": ["BoltzTraP2 interpolated the bands from 1260 irreducible k-points. The sums over the Fermi surface are at 300 K, without spin–orbit coupling. The plasma frequency is Drude's, unscreened. All electrons are taken to have one mean free path λ, which isn't calculated. Correlations that make electrons heavier are left out.", "The remaining notes are on the crystal's structure and ground state.", "r²SCAN binds trivalent Yb too weakly, by about 0.6 eV for each Yb atom beyond its usual error, and divalent YbCl₂ by 0.4, in our tests against measurement. It also puts Yb's filled 4f levels too high, which narrows the gap of a compound of divalent Yb or closes it."], "caution": "The crystal's structure or ground state is in some doubt; see the notes after the results.", "structure": {"cell": {"a": 4.782, "c": 10.808}, "sites": [["Yb", "1a", 0, 0, 0], ["Yb", "2g", 0, 0, 0.3327], ["Ag", "1d", "1/3", "2/3", 0.5], ["Ag", "2i", "2/3", "1/3", 0.1937], ["Sn", "1f", "2/3", "1/3", 0.5], ["Sn", "2h", "1/3", "2/3", 0.1476]], "relaxed_in": "r²SCAN", "starting_structure": "a measured one from the Crystallography Open Database"}, "values": {"plasma_frequency_eV": 1.99, "rms_fermi_velocity_1e5_m_per_s": 2.25, "resistivity_times_mean_free_path_1e-16_ohm_m2": 33.1, "lowest_plasma_frequency_eV": 1.66, "highest_plasma_frequency_eV": 2.13, "resistivity_times_mean_free_path_along_best_axis_1e-16_ohm_m2": 28.8, "resistivity_times_mean_free_path_along_worst_axis_1e-16_ohm_m2": 46.9}, "ground_state": {"method": "r²SCAN", "program": "dft", "energy_above_hull_meV_per_atom": 0, "magnetic_order": "none"}, "notes_on_the_results": {"notes": ["The plasma frequency is 2.13 eV in the ab plane and 1.66 along c, with a root mean square of 1.99. On their own k-mesh, these sums have 0.71 states per eV and atom at the Fermi level.", "The resistivity times λ is 28.8 × 10⁻¹⁶ Ω m² in the ab plane and 46.9 along c, with a harmonic mean of 33.1.", "The remaining notes are on the crystal's structure and ground state.", "Spin–orbit coupling takes the ground state's density of states at the Fermi level from 0.82 to 5.26 per eV per atom. So large a change may come from a sharp peak, and is then unreliable."]}, "run_times": {"this_property": ["r²SCAN single point with band energies, 2 runs (9 atoms, 256 k-points): 60 s (bands at 42 k-points) and 88 s (bands at 96 k-points) on 4 vCPUs (AMD EPYC).", "r²SCAN single point with band energies, 8 runs (9 atoms, 256 k-points): from 37 s (bands at 200 k-points) to 2.1 min (bands at 630 k-points) on 16 vCPUs, summing to 9.2 min.", "BoltzTraP2, band interpolation and Boltzmann transport, 5 runs (9 atoms, 26 bands): from 11 s (42 irreducible k-points) to 37 s (1,260 irreducible k-points) on 4 vCPUs (AMD EPYC), summing to 88 s.", "Together these used 2.7 vCPU-hours."]}}